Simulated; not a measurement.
{"formula": "Fe2Pd7Pt2", "space_group": "P-1", "property": "plasma frequency and Fermi velocity", "method": {"name": "r²SCAN", "program": "The DFT code and BoltzTraP2 26.3.1", "known_error": "In our tests on 28 metals, its plasma frequencies missed the measured ones by 13% in the median and were mostly too high, most of all in the magnets Fe and FeSn, at 1.7 and 2.6 times the measured."}, "notes": ["The sums over the Fermi surface are at 300 K, without spin–orbit coupling. The plasma frequency is Drude's, unscreened. All electrons are taken to have one mean free path λ, which isn't calculated. Correlations that make electrons heavier are left out.", "These are the figures of the magnetic order that is given, and can change much with that order.", "The remaining notes are on the crystal's structure and ground state.", "r²SCAN puts the magnetic metals Cr, Fe and Co too low in energy beside many of their compounds, so one that has been made can seem unstable, most of all where that element is among its competing phases.", "r²SCAN can give a metal moments that are too large, or that the real one lacks, and can choose the wrong order."], "caution": "Some of these results are doubtful; see the notes after them.", "structure": {"cell": {"a": 4.705, "b": 6.161, "c": 6.21, "alpha": 107.48, "beta": 104.99, "gamma": 98.45}, "sites": [["Fe", "2i", 0.1004, 0.8133, 0.3627], ["Pd", "1a", 0, 0, 0], ["Pd", "2i", 0.1864, 0.6294, 0.7242], ["Pd", "2i", 0.2677, 0.4534, 0.0924], ["Pd", "2i", 0.4461, 0.088, 0.8092], ["Pt", "2i", 0.3483, 0.2584, 0.453]], "relaxed_in": "r²SCAN", "starting_structure": "a calculated one from the Alexandria database"}, "values": {"plasma_frequency_eV": 4.31, "rms_fermi_velocity_1e5_m_per_s": 4.12, "resistivity_times_mean_free_path_1e-16_ohm_m2": 14.5, "lowest_plasma_frequency_eV": 4.15, "highest_plasma_frequency_eV": 4.54, "resistivity_times_mean_free_path_along_best_axis_1e-16_ohm_m2": 13.3, "resistivity_times_mean_free_path_along_worst_axis_1e-16_ohm_m2": 16.1, "spin_polarisation_of_current_percent": 63}, "ground_state": {"method": "r²SCAN", "program": "dft", "energy_above_hull_meV_per_atom": 15, "magnetic_order": "ferromagnetic"}, "notes_on_the_results": {"notes": ["The plasma frequency is 4.54 eV at 16° from [01−1], 4.24 at 4° from a and 4.15 at 21° from the normal to the ac plane, with a root mean square of 4.31.", "The resistivity times λ is 13.3 × 10⁻¹⁶ Ω m² at 12° from [101], 14.4 at 11° from [1−1−1] and 16.1 at 10° from [110], with a harmonic mean of 14.5.", "The mean plasma frequency is 3.90 eV for the majority spin and 1.84 eV for the minority spin, which add in squares. In these sums the two spins have 0.14 and 0.48 states per eV and atom, with root-mean-square velocities of 7.84 and 2.00 × 10⁵ m/s. With one relaxation time, the current's spin polarisation is 63%, in favour of the majority spin.", "A check of the slopes at some points suggests that the interpolation makes the plasma frequency about 4% too low."]}, "run_times": {"this_property": ["r²SCAN single point with band energies, 70 runs (11 atoms, 616 k-points, spin-polarised): from 44 s (bands at 338 k-points) to 98 s (bands at 348 k-points) on 16 vCPUs, summing to 77 min.", "BoltzTraP2, band interpolation and Boltzmann transport, 3 runs (11 atoms, 17 bands): from 19 s (246 irreducible k-points) to 32 s (1,822 irreducible k-points) on 4 vCPUs (Intel Xeon), summing to 75 s.", "BoltzTraP2, band interpolation and Boltzmann transport, 2 runs (11 atoms, 17 bands): 2.1 min (5,222 irreducible k-points) and 9.8 min (14,743 irreducible k-points) on 32 vCPUs.", "Together these used 27 vCPU-hours."]}}